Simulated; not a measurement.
{"formula": "C20H28Cu3N4O16", "space_group": "P-1", "property": "surface energy and band edges", "of": {"face": "(1 -1 0)", "termination": "H, with 2 H (out of C2H3) at 0.37 Å, H (out of HO2) at 0.57 Å, C (out of CH2) at 0.79 Å, C (out of CuC) at 1.20 Å, C (out of C2O) at 1.54 Å, CH4N (out of CH4N2O) at 1.92 Å, C at 2.33 Å, H at 2.58 Å, H at 2.89 Å, NO (out of CH4N2O) at 3.24 Å, CO (out of C2O) at 3.59 Å, Cu (out of CuC) at 3.79 Å, CHO at 3.99 Å, 2 H (out of CH2) at 4.27 Å, 2 O (out of HO2) at 4.44 Å, C2H (out of C2H2) at 4.84 Å and CO at 5.15 Å beneath it as cut"}, "method": {"name": "r²SCAN+rVV10 on a slab", "program": "dft"}, "notes": ["The cut isn't flat, but goes round some atoms.", "The cut breaks only hydrogen bonds, 5.7 H···O (1.76 to 2.07 Å) per nm², for the two new faces together.", "The slab is bare and stoichiometric. A learned potential (PET-OMat) chose its cut and starting positions, from which r²SCAN+rVV10 relaxed it, with its middle held.", "The remaining notes are on the crystal's structure and ground state.", "r²SCAN binds monovalent Cu in oxides too weakly against divalent Cu and the metal, by about 0.1 eV for each Cu atom in our test against measurement. So it makes Cu₂O unstable against CuO and Cu, though the real one is stable.", "Without a U, the gap in r²SCAN+rVV10 of a compound with moments on an open d shell can be several times too narrow.", "r²SCAN+rVV10 can choose the wrong magnetic order, or give one to a crystal that really has none."], "caution": "Some of these results are doubtful; see the notes after them.", "structure": {"cell": {"a": 7.559, "b": 8.784, "c": 10.204, "alpha": 98.8, "beta": 90.23, "gamma": 100.88}, "sites": [["N", "2i", 0.0003, 0.5928, 0.314], ["N", "2i", 0.3706, 0.7645, 0.3137], ["H", "2i", 0.0278, 0.1874, 0.7319], ["H", "2i", 0.0627, 0.452, 0.7764], ["H", "2i", 0.0695, 0.4757, 0.6237], ["H", "2i", 0.1003, 0.9536, 0.5026], ["H", "2i", 0.1501, 0.2441, 0.5939], ["H", "2i", 0.1536, 0.7737, 0.5251], ["H", "2i", 0.265, 0.0373, 0.8136], ["H", "2i", 0.2802, 0.5375, 0.9549], ["H", "2i", 0.2848, 0.7941, 0.966], ["H", "2i", 0.3192, 0.1339, 0.4172], ["H", "2i", 0.3752, 0.9336, 0.0724], ["H", "2i", 0.3685, 0.5785, 0.8216], ["H", "2i", 0.3947, 0.8103, 0.7041], ["H", "2i", 0.4276, 0.3074, 0.8021], ["Cu", "1a", 0, 0, 0], ["Cu", "2i", 0.2484, 0.5449, 0.3152], ["C", "2i", 0.0225, 0.2438, 0.6443], ["C", "2i", 0.1034, 0.2328, 0.2053], ["C", "2i", 0.1328, 0.8456, 0.45], ["C", "2i", 0.1667, 0.3012, 0.0783], ["C", "2i", 0.3011, 0.8849, 0.3764], ["C", "2i", 0.3873, 0.0554, 0.7598], ["C", "2i", 0.3817, 0.0396, 0.3693], ["C", "2i", 0.444, 0.524, 0.5612], ["C", "2i", 0.4607, 0.9299, 0.6989], ["C", "2i", 0.4771, 0.2062, 0.753], ["O", "2i", 0.0295, 0.0899, 0.1887], ["O", "2i", 0.1312, 0.2071, 0.9708], ["O", "2i", 0.1292, 0.3199, 0.3155], ["O", "2i", 0.2465, 0.4405, 0.0908], ["O", "2i", 0.2764, 0.6015, 0.8842], ["O", "2i", 0.2764, 0.9007, 0.0081], ["O", "2i", 0.2971, 0.5613, 0.5405], ["O", "2i", 0.4883, 0.4777, 0.3253]], "relaxed_in": "r²SCAN+rVV10", "starting_structure": "a measured one from the Crystallography Open Database", "slab": {"atoms": 142, "thickness_A": 12.4, "surface_cell": {"a": 10.2, "b": 10.45, "gamma": 82.4}}}, "values": {"surface_energy_J_per_m2": null, "ionisation_energy_eV": null, "electron_affinity_eV": null}, "ground_state": {"method": "r²SCAN+rVV10", "program": "dft", "energy_above_hull_meV_per_atom": 167, "magnetic_order": "ferrimagnetic", "kind_of_order_is_decided_in_this_method": false}, "notes_on_the_results": {"notes": ["Those differ slightly, which adds to the error of any difference between the runs, and can by itself fail a check.", "More than 3.5 Å below the face, neighbouring atoms move 0.5 Å against each other as the slab relaxes, so it may no longer be a piece of this crystal. So its figures are unreliable, and none is given as a value.", "The remaining notes are on the crystal's structure and ground state.", "The magnetic order is undecided, since the lowest states are too close to rank with confidence."], "on_the_method": {"known_error": "None applies, since it gives no value."}}, "run_times": {"this_property": ["The learned potential PET-OMat, first guess at the structure, which DFT may not use (71 atoms): 36 s on 4 vCPUs (AMD EPYC).", "The learned potential PET-OMat, screening and relaxations of candidate slabs, 8 runs: from 8 s (at most 96 atoms) to 26 min (at most 200 atoms, 9 faces) on 16 vCPUs (AMD EPYC), summing to 55 min.", "r²SCAN+rVV10 relaxation in a fixed cell, 3 runs (spin-polarised, cell with vacuum): from 5.8 min (142 atoms, 4 k-points, 16 steps) to 44 min (213 atoms, 9 k-points, 23 steps) on 16 vCPUs (Intel Xeon), summing to 56 min.", "r²SCAN+rVV10 single point, 14 runs (spin-polarised): from 18 s (71 atoms, 16 k-points) to 12 min (213 atoms, 16 k-points, cell with vacuum) on 16 vCPUs, summing to 39 min.", "r²SCAN+rVV10 single point, 2 runs (213 atoms, 42 k-points, spin-polarised, cell with vacuum): 7.7 to 27 min each on 32 vCPUs.", "r²SCAN+rVV10 relaxation in a fixed cell (142 atoms, 6 k-points, spin-polarised, cell with vacuum, 40 steps): 2.2 h on 16 vCPUs (Intel Xeon).", "r²SCAN+rVV10 single point with band energies, 2 runs (spin-polarised): 20 s (71 atoms, 12 k-points, bands at 1 k-point) and 8.3 min (213 atoms, 16 k-points, bands at 20 k-points, cell with vacuum) on 16 vCPUs.", "HSE06 single point with band energies (71 atoms, 12 k-points, bands at 5 k-points, spin-polarised): 1.7 min on 32 vCPUs (Intel Xeon).", "Together these used 98 vCPU-hours.", "These runs were for 6 cuts of its faces together."]}}